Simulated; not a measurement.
{"formula": "Ba2ZnGe3", "space_group": "Fmmm", "property": "optical response and colour of a metal", "method": {"name": "r²SCAN", "program": "dft", "known_error": "In our tests on 21 metals, its reflectance near 633 nm missed the measured one by 4 percentage points in the median, but by 19 to 28 in copper, TiN and AuAl₂, and in an earlier test by 38 in VN."}, "notes": ["The spectrum is that of independent particles, without local fields or spin–orbit coupling. The free electrons' damping isn't calculated, but taken as 0.1 eV. The transitions between bands are smeared by 0.1 eV, and their lifetimes, which would smooth peaks and dips, are left out.", "A reflectance is a flat surface's at normal incidence, and the colour is that of its mirror reflection in daylight. They and ε are means over polarisations. The film is free-standing and has that mean ε, and the sunlight is AM1.5G. The sphere is far smaller than the wavelength, and a value for a range is a mean over photon energy. The dip is the lowest clear local minimum from 390 to 750 nm, and its place is only rough.", "The lowest plasmon is taken as the first energy at which ε₁ rises through zero with an ε₂ under 2, or under 5 if that zero is sharp. The strongest peak of energy loss can lie far higher. Over 8 eV ε₁ often grazes zero, so the plasmon can be many eV wide, and another zero could have counted. Its energy hasn't been tested against measurement."], "values": {"unscreened_plasma_energy_of_free_electrons_eV": 2.97, "least_unscreened_plasma_energy_over_polarisations_eV": 1.33, "polarisation_of_plasmon_and_onset": "along a", "lowest_plasmon_eV": 11.12, "interband_onset_eV": null, "reflectance_percent": {"450 nm": 39, "550 nm": 43, "633 nm": 38, "650 nm": 37}, "permittivity_at_633_nm": {"ε1": 9.0, "ε2": 13}, "dip_in_reflectance": {"wavelength_nm": 700, "reflectance_percent": 36}, "interband_ε2": {"0.5 eV": 21, "0.75 eV": 17, "1 eV": 15, "1.25 eV": 12, "1.5 eV": 12, "2 eV": 13, "3 eV": 11, "5 eV": 6.7}, "colour_CIELAB": {"L*": 71, "a*": -5, "b*": 3, "C*": 6}, "sunlight_absorbed_by_an_opaque_piece_percent": 57, "daylight_through_a_10_nm_film_percent": 30, "width_of_hyperbolic_range_eV": 0.0, "absorption_of_a_small_sphere_in_water_um2_per_um3": {"400 to 700 nm": 14, "700 to 1350 nm": 8.1}, "mean_interband_ε2_from_800_to_2500_nm": 15}, "structure": {"cell": {"a": 8.655, "b": 10.136, "c": 15}, "sites": [["Ba", "8f", 0.25, 0.25, 0.25], ["Ba", "8h", 0, 0.2388, 0], ["Zn", "8i", 0, 0, 0.3343], ["Ge", "8i", 0, 0, 0.1691], ["Ge", "16n", 0.2443, 0, 0.4158]], "relaxed_in": "r²SCAN", "starting_structure": "a calculated one from the Alexandria database"}, "ground_state": {"method": "r²SCAN", "program": "dft", "energy_above_hull_meV_per_atom": 19, "magnetic_order": "none"}, "notes_on_the_results": {"notes": ["The free electrons' plasma energy is 2.97 eV (3.7 along a, 1.3 along b and 3.3 along c). The plasmon is given for light polarised along a, where the crystal conducts best. That polarisation's ε₁ first rises through zero at 1.17 eV, but with an ε₂ of 14 that is too damped to count as a plasmon. The lowest zero that is sharp, or has little loss, is the plasmon at 11.12 eV.", "Up to 8 eV, the mean ε₂ of the transitions between bands has a local peak of 16 at 2.2 eV. For light polarised along a, the ε₂ of the transitions between bands is already over 1 at 0.3 eV, the lowest energy that is looked at, so no onset is given. A clear window, in which it stays under 1 just above the plasmon, is looked for only where the plasmon lies under 5 eV.", "At 633 nm, by axis, ε is 10 + 16i along a, 4.8 + 4.9i along b and 12 + 17i along c. Depending on the polarisation, it reflects 45% along a, 24% along b and 46% along c, a contrast of 22 points.", "Between 0.5 and 5 eV, a small sphere of it in water absorbs with its most prominent peak at 1.64 eV, where its cross-section for each volume is 9.9 μm² per μm³ and ε is 2.3 + 7.7i for the polarisation that absorbs most. By 5 eV that cross-section has risen further, to 71. The sphere's plasmon needs ε₁ near −3.5 and a small ε₂.", "From 3.19 eV to 5.85 eV, ε₁ is negative for one polarisation and positive for another, and that is the widest of several such stretches. But to count as hyperbolic it has to be larger in size than ε₂ in both, and no such range is 0.05 eV wide. Within that stretch it comes nearest at 4.54 eV, where ε is −3.7 + 7.3i along a, 4.3 + 8.1i along b and −4.1 + 7.7i along c."]}, "run_times": {"this_property": ["r²SCAN single point with independent-particle optics (12 atoms, 189 k-points, 187 bands, k·p interpolation between the k-points): 3.6 min on 4 vCPUs (AMD EPYC)."]}}